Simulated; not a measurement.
{"material": "amorphous Nb₀.₈Al₀.₂O₂.₃ on GaN", "family": "amorphous insulators on GaN and silicon carbide", "design": {"channel": "GaN", "host": "Nb", "guest": "Al", "share": 0.2, "nitrogen": 0}, "what": "one cell of amorphous Nb₀.₈Al₀.₂O₂.₃", "formula": "Al6Nb24O69", "method": "Quenched from the melt with the learned potential PET-MAD, which also gave the vibrations, and relaxed with its cell in r²SCAN (our DFT code). The gap with vibrations is from one snapshot, so its difference from the gap at rest is noisy. A gap is at Γ. It passes over one filled level for every 20 anions, and up to as many empty ones that are spread over fewer than ten atoms. Our DFT code is version 0.2.0, and VASP is version 6.6.1, in our patched build r10. PET-MAD gives forces in two ways, as the gradient of its energy and by a quicker direct prediction, which needn't agree with it. This cell was quenched with the gradient, and the glasses in the method's own check against measurements with the direct forces. The optical permittivity is from r²SCAN in VASP.", "check_against_measurements": {"summary": "Barriers for holes were compared with 18 photoemission values from three groups, mostly of simple oxides on GaN. A change of insulator within one group's values was 0.63 eV off, against 1.03 eV for predicting no change, but among the metal oxides alone it was hardly better than predicting no change. Barriers for electrons failed the same check (1.6 eV off, no better than no change), and oxynitrides, the interface's own dipole and the other properties are unchecked.", "properties": {"barrier for holes": {"bar": "missed, with an error in a change of 0.63 eV, where 0.5 was allowed and predicting no change gives 1.03", "least_change_taken_as_resolved": "0.65 eV"}}, "failed": {"barrier for electrons": "an error in a change of 1.63 eV, against a bar of 0.50 and 1.60 for predicting no change"}}, "known_limit": "Against 12 measured cases on GaN and SiC, ten of this method's conduction edges were within about 0.8 eV, as often high as low. MgO's was about 3 eV too low, and that of an oxide of Al and Ti 1.5 eV too high. So a change in the barrier for electrons between insulators was no better than predicting none.", "caveats": ["By our own rule, a cell is partly crystallised if its cations' strongest Bragg peak is over half a perfect crystal's. Glassy ones have 0.15 to 0.4 of it, and some lie between.", "The hybrid's gaps of these glasses can miss those of real films by about 2 eV either way. Silica's is 9.9 eV against a measured 8.9 (Afanas'ev and Stesmans, 2000), and MgO's barriers on GaN are 2.3 eV for holes and 0.1 for electrons, against a measured 1.2 and 2.8 (Supardan and colleagues, 2019)."], "quench_ps": 13.8, "partly_crystallised": false, "density_g_cm3": 3.729, "optical_permittivity_zz": 3.645, "gap_ev": {"r2scan": 3.519, "hse06": 4.566, "dielectric_dependent_pbe0": 5.558, "dielectric_dependent_pbe0_with_vibrations": 5.055}, "cations": {"Al": {"anions_around": 4.667, "median_bond_angstrom": 1.803}, "Nb": {"anions_around": 5.292, "median_bond_angstrom": 1.941}}, "largest_force_left_ev_angstrom": 0.174, "structure_from_learned_potential": {"lattice_angstrom": [[11.847, 0.0, 0.0], [0.0, 11.847, 0.0], [0.0, 0.0, 11.847]], "sites_fractional": [["Al", 0.9365, 0.6311, 0.4026], ["O", 0.5441, 0.1505, 0.8326], ["O", 0.8924, 0.4542, 0.6971], ["O", 0.6806, 0.478, 0.5762], ["Nb", 0.5792, 0.0336, 0.517], ["Nb", 0.8165, 0.5521, 0.621], ["Nb", 0.5998, 0.3804, 0.1327], ["Nb", 0.6999, 0.0967, 0.0981], ["O", 0.6183, 0.9851, 0.1631], ["O", 0.9422, 0.0051, 0.5615], ["O", 0.4039, 0.8931, 0.1663], ["Nb", 0.0407, 0.3199, 0.8655], ["O", 0.8833, 0.4928, 0.4412], ["O", 0.2986, 0.5332, 0.6395], ["O", 0.312, 0.6123, 0.307], ["Nb", 0.8422, 0.1435, 0.5916], ["Nb", 0.2595, 0.865, 0.1211], ["O", 0.5148, 0.706, 0.6948], ["Al", 0.9806, 0.3642, 0.4578], ["O", 0.7527, 0.6489, 0.7282], ["O", 0.0477, 0.8537, 0.461], ["O", 0.9546, 0.2431, 0.5503], ["O", 0.8369, 0.7217, 0.3402], ["O", 0.6763, 0.8501, 0.833], ["O", 0.2067, 0.8436, 0.276], ["Al", 0.2081, 0.319, 0.2938], ["O", 0.3398, 0.0909, 0.7079], ["O", 0.116, 0.4398, 0.793], ["Nb", 0.1933, 0.8372, 0.8117], ["Nb", 0.1866, 0.1199, 0.6821], ["Al", 0.0536, 0.0018, 0.4598], ["O", 0.0037, 0.0745, 0.3434], ["O", 0.0649, 0.6286, 0.3369], ["O", 0.2318, 0.7063, 0.5084], ["Nb", 0.19, 0.1584, 0.1176], ["Nb", 0.8052, 0.9556, 0.8312], ["O", 0.6794, 0.3481, 0.2602], ["Nb", 0.4427, 0.2114, 0.7498], ["O", 0.3262, 0.1781, 0.0438], ["O", 0.2763, 0.4999, 0.9636], ["Nb", 0.1919, 0.4277, 0.6472], ["O", 0.5209, 0.1687, 0.5813], ["O", 0.1726, 0.9994, 0.1077], ["O", 0.7023, 0.4518, 0.0454], ["O", 0.4934, 0.4743, 0.2266], ["O", 0.2642, 0.8604, 0.9548], ["Nb", 0.6531, 0.7762, 0.6943], ["O", 0.5213, 0.9987, 0.3761], ["O", 0.2069, 0.7048, 0.1061], ["O", 0.4635, 0.378, 0.0332], ["O", 0.0592, 0.812, 0.7037], ["O", 0.3007, 0.788, 0.7187], ["Nb", 0.1986, 0.7061, 0.3578], ["O", 0.9067, 0.3606, 0.9359], ["O", 0.8176, 0.1356, 0.1957], ["Nb", 0.8707, 0.4954, 0.0456], ["Nb", 0.5947, 0.3444, 0.5707], ["O", 0.7298, 0.0687, 0.4894], ["O", 0.8685, 0.486, 0.2044], ["O", 0.5052, 0.3584, 0.6952], ["O", 0.8627, 0.3032, 0.3612], ["O", 0.0579, 0.203, 0.7593], ["O", 0.0293, 0.2095, 0.1386], ["O", 0.4235, 0.8243, 0.5098], ["O", 0.2967, 0.3954, 0.3815], ["O", 0.0847, 0.4425, 0.5363], ["Nb", 0.3201, 0.3427, 0.0013], ["O", 0.6106, 0.2226, 0.0821], ["Nb", 0.9568, 0.8317, 0.5964], ["Al", 0.525, 0.9133, 0.2533], ["O", 0.0673, 0.3159, 0.342], ["Nb", 0.3852, 0.7051, 0.5834], ["O", 0.0435, 0.511, 0.0354], ["Nb", 0.4202, 0.4904, 0.3638], ["O", 0.1606, 0.0662, 0.5397], ["O", 0.244, 0.2776, 0.6401], ["O", 0.158, 0.9925, 0.7786], ["Nb", 0.6859, 0.6984, 0.3742], ["O", 0.7543, 0.0456, 0.9617], ["O", 0.5964, 0.923, 0.6234], ["Nb", 0.9492, 0.1984, 0.2711], ["O", 0.7286, 0.2582, 0.5958], ["O", 0.8192, 0.8652, 0.6755], ["O", 0.83, 0.0936, 0.74], ["O", 0.1313, 0.6934, 0.8741], ["O", 0.6837, 0.5469, 0.3473], ["O", 0.516, 0.3722, 0.439], ["O", 0.9288, 0.9047, 0.8858], ["Al", 0.7883, 0.4349, 0.3207], ["O", 0.227, 0.1704, 0.2673], ["O", 0.2364, 0.3481, 0.1484], ["Nb", 0.1619, 0.6007, 0.9953], ["O", 0.5868, 0.7841, 0.2887], ["O", 0.8481, 0.6297, 0.9981], ["O", 0.6873, 0.7271, 0.5283], ["O", 0.9245, 0.6752, 0.5502], ["O", 0.3433, 0.2925, 0.8491], ["O", 0.1436, 0.2683, 0.9679], ["O", 0.4588, 0.5982, 0.4769]]}, "structure_after_r2scan": {"lattice_angstrom": [[11.773, 0.231, 0.092], [0.231, 11.662, -0.126], [0.092, -0.126, 11.343]], "sites_fractional": [["Al", 0.9153, 0.5957, 0.3712], ["O", 0.5309, 0.1114, 0.8828], ["O", 0.9233, 0.4341, 0.7199], ["O", 0.6969, 0.4537, 0.6119], ["Nb", 0.5596, 0.0028, 0.5377], ["Nb", 0.8351, 0.5268, 0.6328], ["Nb", 0.5943, 0.391, 0.1475], ["Nb", 0.6911, 0.1015, 0.0816], ["O", 0.611, 0.9908, 0.1508], ["O", 0.9448, 0.9801, 0.5141], ["O", 0.3965, 0.8957, 0.1632], ["Nb", 0.0482, 0.3529, 0.8344], ["O", 0.873, 0.4631, 0.4573], ["O", 0.314, 0.539, 0.5785], ["O", 0.2933, 0.6031, 0.3278], ["Nb", 0.8432, 0.108, 0.5663], ["Nb", 0.2451, 0.8913, 0.1409], ["O", 0.5115, 0.7108, 0.7112], ["Al", 0.9781, 0.338, 0.4489], ["O", 0.7653, 0.6425, 0.7225], ["O", 0.046, 0.8203, 0.4232], ["O", 0.9528, 0.2167, 0.5386], ["O", 0.8185, 0.7159, 0.346], ["O", 0.7129, 0.833, 0.8582], ["O", 0.1929, 0.9029, 0.3005], ["Al", 0.2157, 0.3209, 0.2935], ["O", 0.3314, 0.093, 0.7327], ["O", 0.1491, 0.4427, 0.7509], ["Nb", 0.1483, 0.8327, 0.8132], ["Nb", 0.1861, 0.1147, 0.6695], ["Al", 0.0833, 0.9693, 0.4147], ["O", 0.0172, 0.0591, 0.31], ["O", 0.0613, 0.6108, 0.3463], ["O", 0.2515, 0.7532, 0.4899], ["Nb", 0.2064, 0.1884, 0.0878], ["Nb", 0.8261, 0.9405, 0.8277], ["O", 0.6647, 0.3378, 0.2799], ["Nb", 0.4549, 0.1903, 0.7822], ["O", 0.3408, 0.2051, 0.0061], ["O", 0.2638, 0.5402, 0.9692], ["Nb", 0.2147, 0.4175, 0.5917], ["O", 0.5165, 0.1501, 0.6036], ["O", 0.1899, 0.024, 0.0712], ["O", 0.7101, 0.4679, 0.0829], ["O", 0.4819, 0.4696, 0.2636], ["O", 0.2094, 0.818, 0.977], ["Nb", 0.6505, 0.7757, 0.7107], ["O", 0.5135, 0.9879, 0.3805], ["O", 0.1861, 0.7319, 0.167], ["O", 0.4631, 0.4184, 0.0397], ["O", 0.0575, 0.7973, 0.6682], ["O", 0.2755, 0.7747, 0.7337], ["Nb", 0.1752, 0.7133, 0.3447], ["O", 0.9319, 0.4045, 0.9487], ["O", 0.8164, 0.1295, 0.1744], ["Nb", 0.8757, 0.5197, 0.0647], ["Nb", 0.6072, 0.3237, 0.5924], ["O", 0.7124, 0.0209, 0.5008], ["O", 0.8706, 0.5064, 0.2428], ["O", 0.5715, 0.3059, 0.7487], ["O", 0.8667, 0.2884, 0.3388], ["O", 0.064, 0.2102, 0.7546], ["O", 0.035, 0.2116, 0.1027], ["O", 0.4319, 0.8768, 0.5609], ["O", 0.284, 0.3898, 0.409], ["O", 0.0771, 0.4283, 0.5233], ["Nb", 0.3244, 0.3833, 0.985], ["O", 0.6089, 0.2405, 0.0737], ["Nb", 0.947, 0.8096, 0.5638], ["Al", 0.5235, 0.9134, 0.2448], ["O", 0.0715, 0.2996, 0.3277], ["Nb", 0.3792, 0.7391, 0.59], ["O", 0.0399, 0.5676, 0.0838], ["Nb", 0.4087, 0.5046, 0.4045], ["O", 0.1636, 0.0365, 0.5295], ["O", 0.245, 0.2579, 0.6071], ["O", 0.1477, 0.9874, 0.7767], ["Nb", 0.6657, 0.6977, 0.3828], ["O", 0.7681, 0.0501, 0.947], ["O", 0.6014, 0.9314, 0.6844], ["Nb", 0.9574, 0.1853, 0.2406], ["O", 0.728, 0.2326, 0.5343], ["O", 0.8262, 0.8585, 0.6681], ["O", 0.8379, 0.0804, 0.7239], ["O", 0.0835, 0.6832, 0.8713], ["O", 0.6781, 0.54, 0.3744], ["O", 0.4958, 0.3875, 0.4969], ["O", 0.9633, 0.8934, 0.8726], ["Al", 0.7769, 0.4198, 0.3343], ["O", 0.2484, 0.1762, 0.2434], ["O", 0.2414, 0.3637, 0.1448], ["Nb", 0.1497, 0.6477, 0.0117], ["O", 0.5824, 0.7768, 0.2712], ["O", 0.8369, 0.6482, 0.0066], ["O", 0.6643, 0.763, 0.5342], ["O", 0.9144, 0.6511, 0.5366], ["O", 0.365, 0.3313, 0.8307], ["O", 0.1564, 0.3141, 0.948], ["O", 0.4716, 0.6448, 0.4682]]}, "run_times": ["r²SCAN and HSE06 on the channel's crystal in our DFT code (4 atoms): 11 s on 16 vCPUs (Intel Xeon).", "melt and quench of the insulator on the channel with PET-MAD, 10 runs (276 atoms): 910 to 1,704 s each on 16 vCPUs (AMD EPYC, Intel Xeon).", "r²SCAN relaxation of the stack in our DFT code, 10 runs (366 atoms): 404 to 1,589 s each on 16 vCPUs (AMD EPYC, Intel Xeon).", "melt, quench and vibrations of the glass with PET-MAD, on its energy's gradient, 6 runs (99 atoms): 1,696 to 2,313 s each on 4 vCPUs (Intel Xeon).", "r²SCAN relaxation of the glass in our DFT code, 6 runs (99 atoms): 144 to 1,518 s each on 16 vCPUs (AMD EPYC, Intel Xeon).", "levels of the glass in our DFT code, once with HSE06 and twice with dielectric-dependent PBE0, 6 runs (99 atoms): 218 to 485 s each on 16 vCPUs (AMD EPYC, Intel Xeon)."]}